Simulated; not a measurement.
{"formula": "La4Ge3", "space_group": "I-43d", "property": "Raman spectrum", "method": {"name": "harmonic modes at Γ, from force constants by perturbation theory in r²SCAN", "program": "The DFT code, with our own scripts for the modes and their symmetries", "known_error": "In our tests on 8 metals, half of 23 measured Raman lines were met within 2.1%, but three were 13 to 15% off."}, "notes": ["Only a few kinds of bond are examined in naming a mode's motion, so it may also stretch others.", "The lines' areas aren't calculated.", "The k-points can move a metal's low modes far: in our tests a denser mesh raised one by half in one metal, and made a large imaginary one real in another."], "caution": "Some of these results are doubtful; see the notes after them.", "values": {"lines_allowed_by_symmetry": 9, "strongest_line_cm-1": null, "strongest_line_percent_of_area": null, "strongest_line_efficiency_1e-9_per_cm_per_sr": null, "total_efficiency_1e-9_per_cm_per_sr": null, "lines": [{"frequency_cm-1": 56, "symmetry": "T2", "kinetic_energy_and_motion": "La 86%"}, {"frequency_cm-1": 81, "symmetry": "T2", "kinetic_energy_and_motion": "Ge 51%, La 49%; stretches La–Ge"}, {"frequency_cm-1": 85, "symmetry": "E", "kinetic_energy_and_motion": "Ge 51%, La 49%; stretches La–Ge"}, {"frequency_cm-1": 87, "symmetry": "A1", "kinetic_energy_and_motion": "La 100%"}, {"frequency_cm-1": 107, "symmetry": "T2", "kinetic_energy_and_motion": "La 68%, Ge 32%"}, {"frequency_cm-1": 109, "symmetry": "E", "kinetic_energy_and_motion": "La 51%, Ge 49%"}, {"frequency_cm-1": 127, "symmetry": "E", "kinetic_energy_and_motion": "La 100%"}, {"frequency_cm-1": 140, "symmetry": "T2", "kinetic_energy_and_motion": "Ge 83%, La 17%; stretches La–Ge"}, {"frequency_cm-1": 159, "symmetry": "T2", "kinetic_energy_and_motion": "Ge 92%; stretches La–Ge"}], "optical_modes_by_where_symmetry_allows_them": {"Raman": "A1 + 3E", "Raman and infrared": "5T2", "neither Raman nor infrared": "2A2 + 5T1"}}, "structure": {"cell": {"a": 9.397}, "sites": [["La", "16c", 0.0656, 0.0656, 0.0656], ["Ge", "12a", 0.375, 0, 0.25]], "relaxed_in": "r²SCAN", "starting_structure": "a calculated one from the Open Quantum Materials Database"}, "ground_state": {"method": "r²SCAN", "program": "dft", "energy_above_hull_meV_per_atom": 0, "magnetic_order": "none"}, "notes_on_the_results": {"notes": ["In r²SCAN the crystal has no gap, so any laser would be in resonance.", "A separate calculation of its harmonic spectrum, by frozen waves, found no imaginary mode at its own wavevectors.", "The remaining notes are on the crystal's structure and ground state.", "The ground state's bands, in r²SCAN, touch or overlap only slightly, and that functional can close a real gap."]}, "run_times": {"this_property": ["r²SCAN DFPT Γ-point phonons with their ground state (14 atoms, 6×6×6 k-mesh): 13 min on 16 vCPUs (AMD EPYC)."]}}